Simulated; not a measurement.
{"formula": "Cu2MgSiSe4", "space_group": "Pmn2_1", "property": "point defect", "of": {"defect": "Al on Mg's site"}, "method": {"name": "r²SCAN supercell at one k-point, searched from several starting structures in PBEsol, corrected for its size, and set against HSE06's band edges, with the energies of the states that are stable or nearly so from a larger supercell of 160 atoms", "program": "VASP 6.6.1, with our DFT code for the band edges and the permittivity, and pydefect 0.10.1 for the correction", "known_error": "Twenty donors' levels were 0.15 eV from measured ones on average, but the seven deeper than 0.1 eV were 0.4 off and the worst 1.4; formation energies were 0.5 eV off for Schottky and Frenkel pairs, nearly all in halides, and a like calculation of neutral oxygen vacancies was 0.8 eV off; those tests had no larger supercell."}, "notes": ["Charges from +1 to −1 were calculated, in a supercell of 64 atoms whose images lie 12.3 Å apart. There, at one mean-value k-point, away from Γ, VASP relaxed 14 defect structures with PBEsol, and then, with r²SCAN, the best at each charge that the defect held. A relaxation stops, often at its first step in the second functional, once it is predicted to gain under 4 meV more in the first or 8 meV in the second, and that gain is counted. One that runs out of steps may have up to 50 meV left. The size correction (after Kumagai and Oba) uses a static permittivity of 8.8 to 9.3 by axis.", "The remaining notes are on the crystal's structure and ground state.", "r²SCAN puts Cu's and Ag's filled d levels too high, so such a compound's gap is typically 0.6 to 1.1 eV too narrow, and can close."], "caution": "Some of these results are doubtful; see the notes after them.", "structure": {"cell": {"a": 7.955, "b": 6.782, "c": 6.514}, "sites": [["Cu", "4b", 0.2474, 0.177, 0], ["Mg", "2a", 0, 0.3461, 0.4889], ["Si", "2a", 0, 0.6764, 0.9913], ["Se", "2a", 0, 0.3533, 0.8868], ["Se", "2a", 0, 0.6967, 0.344], ["Se", "4b", 0.2315, 0.8409, 0.8678]], "relaxed_in": "r²SCAN", "starting_structure": "a measured one from the Crystallography Open Database"}, "values": {"host_band_gap_eV": 2.1, "stable_charges": [1, 0, -1], "transition_levels": [{"charges": "+1/0", "above_valence_band_eV": 1.86, "below_conduction_band_eV": 0.24}, {"charges": "0/-1", "above_valence_band_eV": 2.04, "below_conduction_band_eV": 0.06}], "formation_energy_with_fermi_level_at_valence_band_top_eV": {"+1": -0.08, "0": 1.78, "-1": 3.82}, "formation_energy_with_fermi_level_in_mid_gap_eV": 0.97, "growth_for_these_energies": {"favours_the_defect": "most", "chemical_potentials_from_elements_at_0_K_eV": {"Al": -1.77, "Mg": -2.36}, "in_equilibrium_with": ["the phases into which the crystal would decompose, in its place", "elemental Cu", "solid Mg₂SiSe₄ from the Materials Project", "solid Cu₄Si from our own calculations", "solid CuAlSe₂ from the Materials Project"]}, "unpaired_electrons": {"+1": 0, "0": 1, "-1": 0}, "capture_of_a_carrier": {"charge_before": 0, "captures": "hole", "zero_phonon_line_eV": 1.86, "relaxation_energy_eV": 0.21, "mean_phonon_energy_meV": 28, "huang_rhys_factor": 7.5, "classical_barrier_to_nonradiative_capture_eV": 3.17, "emission_peak_if_radiative_eV": 1.65, "emission_width_at_300_K_eV": 0.26}}, "ground_state": {"method": "r²SCAN", "program": "our DFT code", "energy_above_hull_meV_per_atom": 14, "magnetic_order": "none"}, "notes_on_the_results": {"notes": ["Aligned by the mean electrostatic potential, HSE06's valence-band top lies 0.65 eV below r²SCAN's, and its conduction-band bottom 0.11 eV above r²SCAN's, whose gap is 1.34 eV with the supercell's settings. Unless it is said below, a deep level stays put while those edges move, so its depth changes by that edge's shift.", "With r²SCAN, VASP also relaxed the states that are stable or nearly so in a larger supercell, of 160 atoms whose images lie 15.9 Å apart, and corrected them likewise. That changed their energies by −0.01 eV at +1, +0.10 eV at 0 and +0.05 eV at −1. The results include those changes, while the structures, the relaxation that follows a capture and any other state's energy are the first cell's. Counting from the valence-band top, the first cell alone gave (+1/0) at 1.76 eV; (0/−1) at 2.10 eV. A still larger cell might move (+1/0) by up to as much again, either way.", "At a charge of +1, it has 4 Se at 2.42 to 2.48 Å, where Mg had 4 Se at 2.56 to 2.61 Å. At a charge of 0, with one unpaired electron and 47% of the atoms' spin on two Si and one Al, it has 4 Se at 2.44 to 2.48 Å, where Mg had 4 Se at 2.56 to 2.61 Å. At a charge of −1, it has 1 Si at 2.41 Å, 3 Se at 2.50 Å and 1 Cu at 2.77 Å, where Mg had 4 Se at 2.56 to 2.61 Å (of which 1 Se is now 3.92 Å away), and lies 1.4 Å off the site.", "These energies put the crystal 14 meV per atom above its competing phases of other formulas, which is within the functional's error, so it is taken as level with them, which narrows the chemical potentials' range or fixes them.", "At a charge of 0 the defect can capture a hole from the valence-band top, which frees 1.86 eV. The atoms then move, by 2.6 amu^½ Å in mass-weighted distance, and give 0.21 eV to phonons, so the emission peaks at 1.65 eV. Of that relaxation, 0.05 eV is the correction for the cell's size, mostly for the ions' polarisation beyond it. The motion and its forces are only those within the cell. By the forces that set off that motion, the phonons' mean energy is 28 meV, and so the Huang–Rhys factor is 7.5. That makes the band 0.18 eV wide at half its height in the cold, and 0.26 eV at 300 K. The two states' parabolas cross 3.2 eV up, which is the classical barrier to capture without light. Any error in HSE06's gap passes into these energies. Stiff modes rule the phonons' mean energy, so the Huang–Rhys factor is a lower bound. In our tests in GaN, this method's emission peaks were 0.15 to 0.9 eV too low.", "These further numbers aren't settled. At a charge of 0 the search for a trapped electron found one that is bound by 0.28 eV, but only 23% of it lies on its leading atom. The distortion that traps the electron costs 0.39 eV, so that its light would peak at 1.42 eV.", "With the Fermi level less than 0.08 eV above the valence-band top its energy is below zero, so it would form until it had pushed the Fermi level back.", "The level (0/−1) lies inside r²SCAN's own conduction band, and would leave the gap if it moved with that edge to HSE06's. The level (0/−1) lies so near the conduction-band bottom that the charge −1 may not be stable. The charge 0 is stable by only 0.09 eV, which is within this method's error, so it may not be stable at all. Only the nearest neighbours are listed, so longer bonds may be left out."]}, "run_times": {"this_property": ["Our DFT code, r²SCAN single point (16 atoms, 36 k-points): 23 s on 4 vCPUs (AMD EPYC).", "Our DFT code, HSE06 single point with band energies (16 atoms, 54 k-points, bands at 5 k-points): 5.0 min on 16 vCPUs (AMD EPYC).", "Our DFT code, r²SCAN single point with band energies (16 atoms, 54 k-points, bands at 4 k-points): 20 s on 4 vCPUs (AMD EPYC).", "Our DFT code, r²SCAN DFPT Γ-point phonons, permittivity and Born charges with their ground state (16 atoms, 72 k-points, further k-points of its own for the field's response): 10 min on 4 vCPUs (Intel Xeon 6975P-C).", "pydefect, finite-size charge corrections, 20 runs: 2 to 4 s each on 4 vCPUs (AMD EPYC), summing to 52 s.", "Its runs, timed or not, include those on the perfect crystal, and any on an element, but not those behind its hull of competing phases."]}}